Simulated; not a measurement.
{"series": "Core levels after adsorption of the hydrides of Ge, As, Se and Br on bare C54-TiSi₂(001)", "what_changes": "the element", "about": "These values are gathered from the members' own records, and the series may have further members that aren't given here. A pair of members is compared in the methods that have both. The methods disagree on it if two put it in opposite orders, each by more than any stated margin, and it's otherwise too close to tell if one is within that margin. Signs are counted likewise. A percentage is null where the mean size is within the margin. Agreement between methods doesn't show that they're right.", "quantities": [{"quantity": "shift of the named atom's line from the free molecule's, in eV", "methods_and_checks": ["Plane-wave PAW DFT in VASP 6.6.1, as the difference of total energies with and without a core hole, corrected on a surface for the hole's periodic images. Each functional takes the same structure, which r²SCAN+rVV10 in our DFT code relaxed, mostly from a learned potential's proposal. Each element's binding energies are tied to one measured line, so the functionals' agreement on their size shows little, and it's their changes between members that test them. The runs have a frozen core, and on our test molecules r²SCAN's 2p shifts of Al, Si, P and S were on average 6 to 7% larger than all-electron PySCF's, by up to 0.6 eV, and some metals' were off by as large a share or more. A small shift whose initial- and final-state parts nearly cancel can be off by a larger one. A member with unlike atoms of an element gives the sort that its note names. Unless the quantity names an element, that atom can be of another element from one member to the next, as the one that binds comes first. Outside metals each face has its own zero, its vacuum level, so a change of binding energy between faces includes that of their potentials, and spectra wouldn't show it as it stands. Members can differ in their site and coverage, and their own records have the known errors."], "members": [{"member": "GeH4", "note": "3d5/2 of Ge in GeH4, bonded to 4 H, and to 2 Si and 2 Ti of the surface; counted from free GeH4's Ge bonded to 4 H; its own record has a doubt; its sort is unchecked against measurements", "r²SCAN": -3.2, "RPBE": -3.26, "PBEsol": -3.1}, {"member": "AsH3", "note": "3d5/2 of As in AsH3, bonded to 3 H, and to Ti of the surface; counted from free AsH3's As bonded to 3 H; its sort is unchecked against measurements", "r²SCAN": -2.17, "RPBE": -2.32, "PBEsol": -2.18}, {"member": "H2Se", "note": "3d5/2 of Se in H2Se, bonded to 2 H, and to Ti of the surface; counted from free H2Se's Se bonded to 2 H; its sort is unchecked against measurements", "r²SCAN": -2.16, "RPBE": -2.34, "PBEsol": -2.17}, {"member": "HBr", "note": "3d5/2 of Br in HBr, bonded to H, and to Ti of the surface; counted from free HBr's Br bonded to H; its sort is unchecked against measurements", "r²SCAN": -2.46, "RPBE": -2.65, "PBEsol": -2.47}], "agreement": {"margin": 0.1, "all methods": {"on_each_member's_sign": {"agree": 4, "disagree": 0}, "on_each_pair's_order": {"agree": 5, "disagree": 0, "too_close_to_tell": 1}}, "RPBE against r²SCAN": {"on_each_member's_sign": {"agree": 4, "disagree": 0}, "on_each_pair's_order": {"agree": 5, "disagree": 0, "too_close_to_tell": 1}, "mean_difference": -0.145, "mean_absolute_difference_as_percent_of_the_mean_size": 5.8, "mean_absolute_difference_in_changes_between_members_as_percent_of_their_mean_size": 12.3}, "PBEsol against r²SCAN": {"on_each_member's_sign": {"agree": 4, "disagree": 0}, "on_each_pair's_order": {"agree": 5, "disagree": 0, "too_close_to_tell": 1}, "mean_difference": 0.0175, "mean_absolute_difference_as_percent_of_the_mean_size": 1.3, "mean_absolute_difference_in_changes_between_members_as_percent_of_their_mean_size": 9.7}}}, {"quantity": "shift from the substrate's own line, of a surface atom that the species has changed, in eV", "methods_and_checks": ["Plane-wave PAW DFT in VASP 6.6.1, as the difference of total energies with and without a core hole, corrected on a surface for the hole's periodic images. Each functional takes the same structure, which r²SCAN+rVV10 in our DFT code relaxed, mostly from a learned potential's proposal. Each element's binding energies are tied to one measured line, so the functionals' agreement on their size shows little, and it's their changes between members that test them. The runs have a frozen core, and on our test molecules r²SCAN's 2p shifts of Al, Si, P and S were on average 6 to 7% larger than all-electron PySCF's, by up to 0.6 eV, and some metals' were off by as large a share or more. A small shift whose initial- and final-state parts nearly cancel can be off by a larger one. A member with unlike atoms of an element gives the sort that its note names. Unless the quantity names an element, that atom can be of another element from one member to the next, as the one that binds comes first. Outside metals each face has its own zero, its vacuum level, so a change of binding energy between faces includes that of their potentials, and spectra wouldn't show it as it stands. Members can differ in their site and coverage, and their own records have the known errors."], "members": [{"member": "GeH4", "note": "2p3/2 of surface Ti bonded to H and 8 Si, and to Ge of the species; its own record has a doubt; its sort is unchecked against measurements", "r²SCAN": 0.62, "RPBE": 0.57, "PBEsol": 0.55}, {"member": "AsH3", "note": "2p3/2 of surface Ti bonded to 8 Si, and to As of the species; its sort is unchecked against measurements", "r²SCAN": 0.38, "RPBE": 0.35, "PBEsol": 0.35}, {"member": "H2Se", "note": "2p3/2 of surface Ti bonded to 8 Si, and to Se of the species; its sort is unchecked against measurements", "r²SCAN": 0.48, "RPBE": 0.43, "PBEsol": 0.44}, {"member": "HBr", "note": "2p3/2 of surface Ti bonded to 8 Si, and to Br of the species; its sort is unchecked against measurements", "r²SCAN": 0.51, "RPBE": 0.47, "PBEsol": 0.48}], "agreement": {"margin": 0.1, "all methods": {"on_each_member's_sign": {"agree": 4, "disagree": 0}, "on_each_pair's_order": {"agree": 3, "disagree": 0, "too_close_to_tell": 3}}, "RPBE against r²SCAN": {"on_each_member's_sign": {"agree": 4, "disagree": 0}, "on_each_pair's_order": {"agree": 3, "disagree": 0, "too_close_to_tell": 3}, "mean_difference": -0.0425, "mean_absolute_difference_as_percent_of_the_mean_size": 8.5, "mean_absolute_difference_in_changes_between_members_as_percent_of_their_mean_size": 9.3}, "PBEsol against r²SCAN": {"on_each_member's_sign": {"agree": 4, "disagree": 0}, "on_each_pair's_order": {"agree": 3, "disagree": 0, "too_close_to_tell": 3}, "mean_difference": -0.0425, "mean_absolute_difference_as_percent_of_the_mean_size": 8.5, "mean_absolute_difference_in_changes_between_members_as_percent_of_their_mean_size": 17.3}}}]}